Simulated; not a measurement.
{"material": "amorphous Si₆₄N₃₆ at 2.818 g/cm³", "family": "covalent amorphous films", "design": {"base": "Si", "second": "N", "second_percent": 36, "third": null, "third_percent": 0, "fourth": null, "fourth_percent": 0, "packing": 105}, "nominal_atomic_percent": {"N": 36.0, "Si": 64.0}, "method": "One cell of this glass, which learned potentials quenched from the melt and DFT then relaxed. One cell's values scatter about the glass's. Springs hindered gas molecules from forming while it was hot, and where there is Si they also hinder any O from bonding to C or H. The density is an input. So fast a quench leaves far more dangling bonds than a real film has, and the composition may really crystallise or unmix. VASP then calculated the cells in r²SCAN+rVV10 at one k-point, without spin. A learned potential proposes how the ions follow a strain or a field, and directions in which it slides are pinned. That can leave one cell's modulus a fifth too high. The moduli are Voigt's averages, an upper bound. Neighbours are counted within 0.4 Å of the sum of their covalent radii but not across four-membered rings, and their means are over the atoms other than hydrogen. The mean bond length averages each kind of bond's median, and leaves out bonds to hydrogen. The formation energy is from the elements' crystals and molecules, with no correction. The electrons' responses are plain r²SCAN's. The spectrum is of independent electrons on a finer mesh, with the empty bands raised by HSE06's shift. The index is at 633 nm, from ε∞ in a finite field, with that spectrum's dispersion.", "check_against_measurements": {"summary": "Against measurements on deposited films, at their measured densities, this method's mean error, and its root-mean-square error in a change, were: Young's modulus 15% high and 31% (9 cases, and 4 with no value); index 31% high and 76% (10 cases, and 7 with no value); dielectric constant κ 4% low and 23% (13 cases, and 1 with no value). Over amorphous materials of all sorts, they were 1% high and 2% for 50 bond lengths, and 1% high and 13% for 53 coordination numbers. The index did no better than predicting no change. No formation energy or thermal conductivity was compared.", "properties": {"Young's modulus": {"bar": "missed, with an error in a change of 31%, against a bar of 22% and 143% for predicting no change", "least_change_taken_as_resolved": "37%"}, "dielectric constant κ": {"bar": "missed, with an error in a change of 23%, against a bar of 15% and 40% for predicting no change", "least_change_taken_as_resolved": "27%"}, "mean bond length": {"bar": "missed, with an error in a change of 2.7% among films, against a bar of 2% and 22% for predicting no change", "least_change_taken_as_resolved": "4%"}, "mean coordination number": {"bar": "missed, with an error in a change of 13% (15% among films), against a bar of 10% and 69% for predicting no change", "least_change_taken_as_resolved": "17%"}}, "failed": {"refractive index": "an error in a change of 76%, against a bar of 3.5% and 18% for predicting no change"}}, "atoms_in_the_cell": {"N": 36, "Si": 64}, "density_g_per_cm3": 2.818, "youngs_modulus_gpa": 189.203, "mean_coordination": 3.64, "mean_bond_length_angstrom": 1.982, "formation_energy_ev_per_atom": -0.513, "pressure_gpa": 2.271, "bulk_modulus_gpa": 130.384, "shear_modulus_gpa": 75.191, "failures": [], "structure_from_the_learned_potential": {"cubic_cell_side_angstrom": 11.069, "positions_angstrom": {"N": [[5.905, 4.246, 9.08], [6.762, 9.073, 8.254], [6.876, 1.592, 9.781], [4.537, 2.948, 3.487], [7.277, 7.004, 3.513], [5.084, 5.468, 4.427], [9.505, 8.373, 8.236], [8.819, 10.2, 6.383], [7.894, 7.829, 10.709], [10.207, 6.075, 9.643], [7.726, 7.736, 6.067], [2.448, 1.082, 2.927], [5.303, 6.937, 9.811], [10.299, 6.253, 6.729], [8.223, 10.52, 0.055], [7.027, 1.002, 1.841], [8.94, 8.532, 2.18], [7.929, 4.983, 5.777], [8.842, 3.216, 1.554], [8.218, 4.2, 10.498], [9.855, 5.982, 3.823], [6.24, 0.262, 6.606], [8.115, 3.17, 7.914], [5.837, 3.071, 5.993], [6.26, 9.322, 1.594], [5.405, 6.069, 7.073], [10.776, 9.953, 10.335], [8.841, 5.992, 1.298], [6.32, 4.751, 1.941], [4.874, 0.019, 3.247], [9.582, 1.685, 10.122], [4.46, 1.906, 8.164], [7.347, 10.003, 4.089], [3.786, 1.249, 5.524], [7.896, 6.044, 8.256], [0.023, 3.909, 10.993]], "Si": [[7.543, 0.019, 5.447], [4.67, 3.871, 4.955], [4.878, 8.011, 2.004], [10.37, 0.538, 2.117], [3.122, 10.031, 10.443], [2.06, 6.661, 2.85], [6.964, 8.323, 4.59], [9.804, 0.147, 10.994], [8.801, 6.866, 2.768], [0.855, 10.861, 5.286], [4.072, 6.998, 0.02], [6.464, 8.245, 9.776], [2.331, 1.133, 10.742], [10.252, 9.324, 5.37], [6.864, 0.543, 0.089], [7.55, 3.366, 6.232], [0.978, 3.948, 1.383], [1.017, 8.685, 2.293], [2.105, 7.865, 10.229], [2.597, 0.454, 6.586], [1.919, 10.512, 3.312], [2.415, 4.321, 5.927], [4.157, 2.482, 0.176], [0.247, 5.151, 3.218], [2.907, 4.826, 9.717], [10.096, 9.487, 3.056], [1.318, 1.676, 1.764], [4.885, 8.698, 5.358], [9.728, 0.343, 7.478], [7.861, 4.589, 1.105], [9.412, 6.932, 10.997], [7.592, 4.481, 8.962], [4.814, 3.758, 1.97], [4.44, 6.548, 5.683], [5.363, 9.89, 11.046], [8.489, 1.943, 4.728], [3.079, 5.123, 1.189], [10.583, 1.604, 5.594], [2.684, 1.831, 8.461], [7.913, 9.027, 0.877], [3.962, 9.587, 3.516], [7.126, 6.211, 6.706], [8.357, 1.685, 8.827], [5.535, 9.822, 7.253], [2.178, 6.493, 5.159], [1.552, 3.812, 8.028], [1.641, 8.428, 8.013], [5.125, 1.613, 6.579], [0.133, 8.486, 0.184], [0.335, 3.699, 5.099], [5.469, 2.594, 9.409], [8.47, 1.816, 2.435], [4.935, 5.632, 8.73], [3.924, 1.364, 3.76], [8.165, 8.848, 7.317], [5.901, 6.11, 3.029], [6.427, 10.719, 2.757], [10.751, 9.591, 8.647], [9.644, 5.286, 5.436], [9.535, 3.164, 11.011], [3.423, 9.925, 8.086], [9.533, 6.641, 8.199], [0.39, 7.476, 6.248], [0.491, 4.993, 9.733]]}}, "structure_relaxed_by_dft": {"cubic_cell_side_angstrom": 11.069, "positions_angstrom": {"N": [[6.028, 4.187, 9.017], [6.72, 9.047, 8.244], [6.93, 1.563, 9.716], [4.588, 2.914, 3.472], [7.233, 7.017, 3.505], [5.073, 5.482, 4.436], [9.487, 8.393, 8.253], [8.812, 10.191, 6.374], [7.827, 7.842, 10.709], [10.062, 6.063, 9.668], [7.72, 7.747, 6.057], [2.441, 1.113, 2.923], [5.23, 6.929, 9.781], [10.282, 6.26, 6.747], [8.262, 10.529, 0.06], [7.055, 1.003, 1.833], [8.914, 8.544, 2.165], [7.935, 4.983, 5.748], [8.883, 3.219, 1.567], [8.266, 4.183, 10.508], [9.842, 6.067, 3.841], [6.213, 0.236, 6.598], [8.229, 3.173, 7.876], [5.843, 3.056, 5.982], [6.228, 9.334, 1.566], [5.423, 6.038, 7.072], [10.828, 9.961, 10.323], [8.818, 6.005, 1.307], [6.338, 4.737, 1.959], [4.866, 0.007, 3.243], [9.614, 1.688, 10.163], [4.448, 1.897, 8.146], [7.323, 10.001, 4.079], [3.758, 1.221, 5.531], [7.886, 6.042, 8.228], [0.089, 3.994, 10.967]], "Si": [[7.521, 0.002, 5.44], [4.678, 3.866, 4.932], [4.846, 8.012, 1.917], [10.43, 0.556, 2.124], [3.066, 10.006, 10.608], [2.048, 6.725, 3.036], [6.923, 8.327, 4.592], [9.847, 0.138, 11.011], [8.76, 6.887, 2.763], [0.849, 10.873, 5.266], [3.908, 6.985, 10.993], [6.391, 8.238, 9.78], [2.441, 1.164, 10.739], [10.265, 9.305, 5.337], [6.898, 0.55, 0.063], [7.565, 3.364, 6.224], [1.014, 4.05, 1.369], [1.061, 8.68, 2.221], [1.783, 7.141, 10.088], [2.569, 0.436, 6.647], [1.908, 10.536, 3.268], [2.412, 4.235, 5.937], [4.097, 2.739, 0.033], [0.214, 5.236, 3.191], [3.159, 4.581, 9.793], [10.12, 9.458, 3.005], [1.367, 1.753, 1.719], [4.849, 8.694, 5.374], [9.736, 0.338, 7.443], [7.878, 4.576, 1.109], [9.352, 6.966, 10.999], [7.688, 4.466, 8.947], [4.799, 3.787, 1.963], [4.443, 6.546, 5.723], [5.333, 9.962, 11.007], [8.49, 1.917, 4.735], [3.076, 5.336, 1.449], [10.602, 1.626, 5.581], [2.635, 1.91, 8.466], [7.878, 9.046, 0.866], [3.956, 9.561, 3.502], [7.129, 6.208, 6.688], [8.431, 1.706, 8.824], [5.465, 9.823, 7.3], [2.192, 6.434, 5.307], [1.647, 3.962, 8.11], [1.616, 8.356, 8.088], [5.105, 1.6, 6.573], [0.195, 8.45, 0.106], [0.347, 3.713, 5.064], [5.507, 2.561, 9.38], [8.499, 1.806, 2.433], [4.998, 5.539, 8.729], [3.922, 1.351, 3.765], [8.145, 8.844, 7.328], [5.857, 6.116, 3.002], [6.418, 10.717, 2.736], [10.761, 9.598, 8.633], [9.645, 5.308, 5.435], [9.618, 3.2, 11.023], [3.37, 9.919, 8.242], [9.501, 6.655, 8.211], [0.401, 7.469, 6.307], [0.52, 5.198, 9.753]]}}, "run_times": ["melt and quenches on learned NEPs in LAMMPS, and an anneal on PET-MAD-S 1.6, 6 runs (100 atoms): 5,104 to 5,526 s each on 4 vCPUs (AMD EPYC).", "r²SCAN+rVV10 relaxation in VASP, 6 runs (100 atoms): 279 to 1,098 s each on 16 vCPUs (AMD EPYC, Intel Xeon).", "r²SCAN response to a field in VASP, 3 runs (100 atoms): 1,271 to 2,098 s each on 16 vCPUs (AMD EPYC, Intel Xeon).", "r²SCAN+rVV10 force constants in VASP, 3 runs (100 atoms): 350 to 580 s each on 16 vCPUs (AMD EPYC).", "r²SCAN+rVV10 elastic constants in VASP, 6 runs (100 atoms): 695 to 1,560 s each on 16 vCPUs (AMD EPYC, Intel Xeon).", "HSE06 levels in VASP, 4 runs (100 atoms): 87 to 121 s each on 16 vCPUs (AMD EPYC, Intel Xeon).", "r²SCAN optical spectrum in VASP, 4 runs (100 atoms): 350 to 934 s each on 16 vCPUs (AMD EPYC).", "r²SCAN response to a field in VASP, with no result: 2,939 s on 16 vCPUs (Intel Xeon)."]}